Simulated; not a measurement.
{"formula": "Na5GdMo4O16", "space_group": "I4_1/a", "property": "effective masses", "method": {"name": "r²SCAN without spin–orbit coupling or phonons, as the bare bands' conductivity masses, averaged over each edge's carriers at 300 K", "program": "The DFT code and BoltzTraP2 26.3.1"}, "notes": ["A carrier's mass is the harmonic mean over directions.", "The distance to the next band is the least at one k-point, among the states within 0.1 eV of the edge.", "A density-of-states mass is that of one band with both spins which would hold as many carriers.", "Spin–orbit coupling on its heavy atoms can change the masses markedly.", "The moments are held in their order, which a real crystal may have lost at 300 K. Another order, even of nearly the same energy, can halve or double a heavy mass.", "The remaining notes are on the crystal's structure and ground state.", "In a wide-gap oxide of Ti, V, Nb, Ta, Mo or W, the gap in r²SCAN is typically 0 to 15% below the measured edge of absorption, by our tests.", "r²SCAN can choose the wrong magnetic order, or give one to a crystal that really has none."], "caution": "Some of these results are doubtful; see the notes after them.", "structure": {"origin_choice": 2, "cell": {"a": 11.432, "c": 11.368}, "sites": [["Na", "4a", 0, 0.25, 0.125], ["Na", "16f", 0.1215, 0.0459, 0.843], ["Gd", "4b", 0, 0.25, 0.625], ["Mo", "16f", 0.0943, 0.0686, 0.3611], ["O", "16f", 0.0297, 0.3983, 0.2746], ["O", "16f", 0.061, 0.3636, 0.7913], ["O", "16f", 0.0838, 0.4313, 0.562], ["O", "16f", 0.1803, 0.4656, 0.9822]], "relaxed_in": "r²SCAN", "starting_structure": "a calculated one from the Materials Project"}, "values": {"electron_mass_mₑ": 5.3, "electron_masses_by_direction_mₑ": {"in the ab plane": 4.5, "along c": 8.3}, "electron_density_of_states_mass_mₑ": 4.4, "effective_density_of_conduction_states_at_300_K_per_cm3": 2.3e+20, "conduction_bottom_at": "Γ", "distance_to_the_next_conduction_band_of_its_spin_eV": 0.01, "distance_to_the_conduction_bottom_of_the_other_spin_eV": 0.01, "hole_mass_mₑ": 13, "hole_masses_by_direction_mₑ": {"in the ab plane": 13, "along c": 12}, "hole_density_of_states_mass_mₑ": 11, "effective_density_of_valence_states_at_300_K_per_cm3": 8.6e+20, "valence_top_at": "Γ", "distance_to_the_next_valence_band_of_its_spin_eV": 0.0, "distance_to_the_valence_top_of_the_other_spin_eV": 0.02}, "ground_state": {"method": "r²SCAN", "program": "dft", "energy_above_hull_meV_per_atom": 0, "magnetic_order": "ferromagnetic", "kind_of_order_is_decided_in_this_method": false}, "notes_on_the_results": {"notes": ["Two bands of one spin meet at the valence top, to within 5 meV.", "The conduction bottom may be gadolinium's empty 4f level, as it chiefly was in 13 of the 29 crystals with Gd and a gap over 4 eV whose edges we analysed. The electrons' masses then depend strongly on where that level falls, and in one repeat a second code's was nearly three times as heavy.", "The remaining notes are on the crystal's structure and ground state.", "The magnetic order is undecided, since the lowest states are too close to rank with confidence."], "on_the_method": {"known_error": "We have no test on magnets or on bands as narrow as its electrons' and holes', whose masses depend strongly on the functional, and whose real carriers often hop as small polarons."}}, "run_times": {"this_property": ["r²SCAN single point with band energies, 7 runs (52 atoms, 4×4×4 k-mesh, spin-polarised): from 49 s (bands at 14 k-points) to 4.5 min (bands at 160 k-points) on 16 vCPUs (AMD EPYC), summing to 20 min.", "BoltzTraP2, band interpolation and Boltzmann transport (52 atoms, 57 bands, 146 irreducible k-points): 11 s on 4 vCPUs (AMD EPYC).", "Together these used 5.3 vCPU-hours."]}}